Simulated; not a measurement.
{"formula": "NiSbSe", "space_group": "P2_13", "property": "plasma frequency and Fermi velocity", "method": {"name": "r²SCAN", "program": "The DFT code and BoltzTraP2 26.3.1", "known_error": "In our tests on 28 metals, its plasma frequencies missed the measured ones by 13% in the median and were mostly too high, most of all in the magnets Fe and FeSn, at 1.7 and 2.6 times the measured."}, "notes": ["BoltzTraP2 interpolated the bands from 69 irreducible k-points. The sums over the Fermi surface are at 300 K, without spin–orbit coupling. The plasma frequency is Drude's, unscreened. All electrons are taken to have one mean free path λ, which isn't calculated. Correlations that make electrons heavier are left out."], "structure": {"cell": {"a": 6.101}, "sites": [["Ni", "4a", 0.2578, 0.2578, 0.2578], ["Sb", "4a", 0.6209, 0.6209, 0.6209], ["Se", "4a", 0.8737, 0.8737, 0.8737]], "relaxed_in": "r²SCAN", "starting_structure": "a measured one from the Crystallography Open Database"}, "values": {"plasma_frequency_eV": 2.93, "rms_fermi_velocity_1e5_m_per_s": 3.55, "resistivity_times_mean_free_path_1e-16_ohm_m2": 22.8}, "ground_state": {"method": "r²SCAN", "program": "dft", "energy_above_hull_meV_per_atom": 0, "magnetic_order": "none"}, "notes_on_the_results": {"notes": ["On their own k-mesh, these sums have 0.49 states per eV and atom at the Fermi level."]}, "run_times": {"this_property": ["r²SCAN single point with band energies (12 atoms, 250 k-points, bands at 35 k-points): 26 s on 4 vCPUs (AMD EPYC).", "r²SCAN single point with band energies, 2 runs (12 atoms, 250 k-points): 11 s (bands at 69 k-points) and 31 s (bands at 320 k-points) on 16 vCPUs (AMD EPYC).", "BoltzTraP2, band interpolation and Boltzmann transport, 2 runs (12 atoms, 4 bands): 2 s (35 irreducible k-points) and 2 s (69 irreducible k-points) on 4 vCPUs (Intel Xeon).", "Together these used 13 vCPU-minutes."]}}